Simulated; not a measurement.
{"formula": "ScInCrF6", "space_group": "C2", "property": "band gap", "method": {"name": "HSE06, without phonons or spin–orbit coupling", "program": "dft", "known_error": "In our tests on 44 magnetic insulators of 3d metals, HSE06 missed the measured gap, mostly an edge of absorption, by 0.7 eV on average, and was usually too wide."}, "notes": ["The least direct gap is taken within one spin.", "HSE06's band edges were sought on its k-mesh, at points where the ground state's bands lie at or near their edges, and where its own levels pointed to a narrower gap. So a place that symmetry doesn't fix is usually taken from those bands, and is only rough.", "Excitations within a partly filled d shell can absorb light far below this gap.", "HSE06 with spin–orbit coupling isn't set up here for magnets.", "Spin–orbit coupling, which is left out, may change this gap.", "Coordinates of k are in the reciprocal axes of the conventional cell.", "The remaining notes are on the crystal's structure and ground state.", "r²SCAN+U can choose the wrong magnetic order, or give one to a crystal that really has none."], "caution": "The crystal's structure or ground state is in some doubt; see the notes after the results.", "values": {"band_gap_eV": 4.11, "gap_type": "indirect", "valence_top_at": "near k = (0.31, 0, 0.4)", "conduction_bottom_at": "zone-boundary point k = (0.5, 0.5, 0)", "least_direct_gap_eV": 4.2, "least_direct_gap_at": "zone-boundary point k = (0.5, 0.5, 0)", "band_gap_with_spin_orbit_eV": null, "sizes_of_the_largest_moments_within_atomic_spheres_μB": {"Cr": 3.14}}, "structure": {"cell": {"a": 5.813, "b": 9.477, "c": 5.778, "beta": 91.19}, "sites": [["Sc", "2a", 0, 0, 0], ["In", "2b", 0, 0.6815, 0.5], ["Cr", "2a", 0, 0.3354, 0], ["F", "4c", 0.1276, 0.1732, 0.1802], ["F", "4c", 0.1447, 0.8662, 0.2223], ["F", "4c", 0.1945, 0.4795, 0.1631]], "relaxed_in": "r²SCAN+U (U = 1 eV on Cr)", "starting_structure": "a calculated one from the Alexandria database"}, "ground_state": {"method": "r²SCAN+U", "program": "dft", "energy_above_hull_meV_per_atom": 119, "band_gap_eV": 2.45, "magnetic_order": "ferromagnetic", "kind_of_order_is_decided_in_this_method": false}, "notes_on_the_results": {"notes": ["Both edges belong to the majority spin.", "The remaining notes are on the crystal's structure and ground state.", "The magnetic order is undecided, since the lowest states are too close to rank with confidence."]}, "run_times": {"this_property": ["HSE06 single point with band energies (9 atoms, 45 k-points, bands at 8 k-points, spin-polarised): 48 s on 16 vCPUs (AMD EPYC)."]}}